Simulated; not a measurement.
{"formula": "Ni2P5O16", "space_group": "P2/c", "property": "relaxed structure and formation energy", "method": {"name": "r²SCAN+U (U = 2.4 eV on Ni)", "program": "dft", "known_error": "On oxides and halides with a U in our tests, it missed measured formation enthalpies by 0.03 eV per atom and volumes by 1% on average. Its competing phases and elements may have used any of our builds. Put on one zero, their energies agreed within 0.13 meV per atom in nine of ten, but about one magnetic run in fifty ended in another state."}, "notes": ["A learned potential took the relaxation's first steps, and DFT finished it. No distortion of lower symmetry was looked for, except any that an order of spins or orbitals brings, so the crystal may be unstable against one.", "The hull is built from a list of measured and predicted phases of these elements, in the same method. Most of those were relaxed by a learned potential and then loosely by DFT, which in a few left the potential's cell as it was.", "The energies of the metals with a U, and of O₂, F₂ and Cl₂, each have a shift that is fitted to measured formation enthalpies.", "The states at the Fermi level are averaged over about 0.1 eV.", "A label such as P1 counts that element's sites, in the structure's order.", "The formation energy is relative to Ni's fitted energy, black P (measured enthalpies usually start from red P or else from white P, which lies higher) and O₂'s fitted energy.", "r²SCAN+U can choose the wrong magnetic order, or give one to a crystal that really has none."], "caution": "Some of these results are doubtful; see the notes after them.", "structure": {"cell": {"a": 4.852, "b": 6.63, "c": 18.31, "beta": 90.49}, "sites": [["Ni", "4g", 0.2456, 0.1687, 0.4063], ["P", "2e", 0, 0.2424, 0.25], ["P", "4g", 0.2379, 0.1307, 0.5764], ["P", "4g", 0.2717, 0.4431, 0.1278], ["O", "4g", 0.065, 0.0699, 0.9303], ["O", "4g", 0.0819, 0.3367, 0.0762], ["O", "4g", 0.1511, 0.1186, 0.3055], ["O", "4g", 0.2056, 0.3929, 0.2111], ["O", "4g", 0.2251, 0.3234, 0.6304], ["O", "4g", 0.3597, 0.2057, 0.5054], ["O", "4g", 0.4154, 0.019, 0.1172], ["O", "4g", 0.422, 0.4132, 0.383]], "relaxed_in": "r²SCAN+U (U = 2.4 eV on Ni)", "before_relaxation": {"source": "a calculated one from the Alexandria database", "space_group": "P2/c", "cell": {"a": 5.041, "b": 6.749, "c": 18.935, "beta": 90.74}, "sites": [["Ni", "4g", 0.2393, 0.1848, 0.4063], ["P", "2e", 0, 0.2576, 0.25], ["P", "4g", 0.2429, 0.1328, 0.5755], ["P", "4g", 0.2665, 0.4571, 0.132], ["O", "4g", 0.0417, 0.054, 0.9294], ["O", "4g", 0.0741, 0.3559, 0.0821], ["O", "4g", 0.1501, 0.14, 0.3046], ["O", "4g", 0.2014, 0.4098, 0.213], ["O", "4g", 0.2231, 0.3093, 0.6335], ["O", "4g", 0.3357, 0.2273, 0.5068], ["O", "4g", 0.4385, 0.0147, 0.1073], ["O", "4g", 0.4415, 0.4209, 0.3795]]}}, "values": {"formation_energy_eV_per_atom": -1.965, "energy_above_hull_meV_per_atom": 112, "band_gap_eV": 0.0, "states_at_fermi_level_per_eV_per_atom": 0.15, "unenhanced_sommerfeld_coefficient_mJ_per_K2_per_mol_of_atoms": 0.36, "density_g_per_cm3": 2.98, "volume_Å3_per_atom": 12.8, "magnetic_order": "ferromagnetic", "kind_of_order_is_decided_in_this_method": false, "net_moment_μB_per_formula_unit": 1.0, "dimensions_of_bonding": 3, "is_polar": false, "nearest_neighbours_Å": {"P–O": 1.49, "Ni–O": 1.86}, "neighbours": {"Ni": "6 O at 1.86 to 1.97 Å [NiO₆ octahedron, angles 84 to 94°]", "P1, P2 and P3": "4 O at 1.49 to 1.62 Å", "O1, O2, O3, O6, O7 and O8": "1 P at 1.49 to 1.53 Å and 1 Ni at 1.86 to 1.97 Å (P–O–Ni 126 to 134°)", "O4 and O5": "2 P at 1.57 to 1.62 Å (134 to 139° apart)"}, "lowest_mixture_of_other_formulas": [{"formula": "NiP2O6", "space_group": "C2/c", "share_of_atoms": 0.587, "formation_energy_eV_per_atom": -2.218, "structure_is_from": "our own calculations"}, {"formula": "NiP4O11", "space_group": "P2_1/c", "share_of_atoms": 0.348, "formation_energy_eV_per_atom": -2.228, "structure_is_from": "the Materials Project"}, {"formula": "O2", "share_of_atoms": 0.065}], "energy_above_that_mixture_meV_per_atom": 112}, "notes_on_the_results": {"notes": ["Through its 6 O, Ni shares corners with 6 P. Through their 4 O, P1 and P3 each share corners with 2 Ni and 2 P (P–O–P 134 to 139°). Through its 4 O, P2 shares corners with 3 Ni and 1 P (P–O–P 139°).", "No other structure of this formula was found to lie lower.", "The magnetic order is undecided, since the lowest states are too close to rank with confidence.", "Occupations of the d shells' natural orbitals, out of 1 for each spin, with U = 2.4 eV on Ni: Ni, majority 1.00 × 3, 0.88, 0.64 and minority 1.00 × 3, 0.30, 0.23.", "The electrons with a U may settle in several states, and this is the lowest that a search found in this cell.", "Its Fermi level lies about 1.0 eV below a gap of about 1.4 eV, with 6 holes between them for every 46 atoms.", "The crystal comes out as a metal with its U, which suits insulators: a U favours moments, and an order of charges or orbitals that would open a gap can be missed."]}, "run_times": {"relaxation_and_ground_state": ["The learned potential PET-OMat, first guess at the structure, which DFT may not use (46 atoms): 12 s on 4 vCPUs (Intel Xeon).", "r²SCAN+U single point, 30 runs: from 11 s (46 atoms, 12 k-points, spin-polarised, light settings) to 4.1 min (92 atoms, 96 k-points, spin-polarised) on 16 vCPUs (AMD EPYC), summing to 26 min.", "r²SCAN+U search for the lowest filling of the orbitals, 3 runs (46 atoms, 9 k-points, spin-polarised, light settings): 22 to 80 s each on 16 vCPUs (AMD EPYC), summing to 3.0 min.", "r²SCAN+U relaxation, 4 runs (spin-polarised): from 1.9 min (92 atoms, 30 k-points, 9 steps) to 2.6 min (92 atoms, 32 k-points, 9 steps) on 16 vCPUs (AMD EPYC), summing to 8.9 min.", "r²SCAN+U single point with band energies, 2 runs (46 atoms, 192 k-points, spin-polarised): 1.8 min (bands at 69 k-points) and 2.9 min (bands at 124 k-points) on 16 vCPUs (AMD EPYC).", "Together these used 11 vCPU-hours."]}}